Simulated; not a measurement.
{"material": "rutile TiO₂, as a (110) film strained 25% of the way to the lattice of RhO₂", "wanted": "its permittivity, soft modes and gap, as a capacitor's dielectric", "series": ["rutile TiO₂, as a (110) film strained 25% of the way to the lattice of an electrode: the electrode changes", "rutile TiO₂, as a (hkl) film strained 25% of the way to the lattice of RhO₂: the film's plane changes", "rutile TiO₂, as a (110) film strained towards the lattice of RhO₂: the share of the misfit changes"], "method": "Plane-wave PAW DFT in VASP 6.6.1 (a patched build, r10), at 0 K and without spin, in a neutral periodic cell, Ti₈O₁₆. It has a cutoff of 600 eV, mostly the GW potentials, a correction for Pulay stress, and 16 k-points, moved a quarter of a step off Γ. The learned potential PET-MAD searched for distortions from 33 shaken starts, and PBEsol relaxed its lowest minimum. Each functional relaxed the atoms and the lattice itself, and went on downhill wherever a vibration at Γ was unstable, alone or with a strain, whose stiffness was taken from the learned potential. So only distortions with this cell's period were tried. The film is a bulk cell with no surfaces, which can stretch and shear out of its plane. Its strain is counted from the stress-free cell's lattice in the same functional, made tetragonal at its own volume, and is positive in tension. The electrode gives only its lattice, which is relaxed in that functional without spin. The misfit is between the two crystals' lattices, each averaged to its ideal phase's symmetry. Force constants are by central differences: along all 69 directions in PBEsol, and along the soft and polar ones (16 in r²SCAN+rVV10 and 14 in the LDA) in the others, with PBEsol's between the rest. Optical permittivities and Born charges are by perturbation theory, which VASP doesn't have for meta-GGAs. So each permittivity that is labelled r²SCAN+rVV10 has that functional's structure and forces, but PBEsol's optical part and Born charges on that structure. For fields of 1 MV/cm, the atoms are relaxed at fixed strain under the field's forces on their zero-field Born charges, with the symmetry that the field leaves. Gaps are on a finer mesh through Γ. A hybrid's is for the r²SCAN+rVV10 structure, as PBEsol's gap there plus the hybrid's change from it on a coarse mesh. The dielectric-dependent hybrid is PBE0 with its share of exact exchange set to 1 over PBEsol's mean optical permittivity there.", "definitions": "Permittivities are relative and at fixed strain, for one domain with classical ions at 0 K, and have no part from moving walls, hopping defects or carriers. a, b and c are the conventional axes of the ideal rutile structure, as this cell deforms them. Where it shears them, values along a, b and c are along the three perpendicular directions that lie nearest to them. A mean is a third of the trace. A numerical range is for every force constant being 0.1 eV/Å² stiffer or softer, and a permittivity is given as over a value where a direction that carries a dipole is too flat to resolve. The permittivity between two fields is the change in electric displacement over the change in field, each applied to the relaxed cell. An axis's soft mode is the lowest transverse vibration that gives at least a tenth of the ions' permittivity along it, or else the one that gives most. Where several give about a tenth, a slight change in the forces can change which that is. Even with no strain, a film's plane can split equal vibrations, and so their share. A negative frequency is an imaginary one. A polar distortion is one that allows a polarisation which the ions on their ideal sites wouldn't, and may be only a dopant's off-centring. Shifts are from the nearest ideal sites, less the anions' mean shift. Their polarisation has no part from the electrons, and includes that of the atoms that move around a dopant or vacancy, which isn't ferroelectricity. Space groups hold within 0.012 Å, and coordinations are Hoppe's effective ones. A cell's framework is the bonds of the cations on Ti's sites, up to 1.3 times each one's mean length. The cell counts as its phase while it keeps most of the ideal framework's bonds, gains few others, and keeps roughly its shape, so it may be tilted, distorted, or rebuilt around a dopant.", "known_errors": ["Against measurements, where the first method is judged by marks that were set beforehand. In these checks alone, a cell with any polar distortion counts as having a 1/ε of 0, since none of the measured crystals is ferroelectric.", "1/ε of rutile, anatase, SnO₂ and GeO₂ at room temperature, in r²SCAN+rVV10, PBEsol and the LDA: 7 values are off by a mean 27%, 31% and 21%, or with signs −23%, −31% and −19% (mark 20%). That misses.", "1/ε of rutile, titanates and BaZrO₃ under 50 K, in r²SCAN+rVV10, PBEsol and the LDA: 6 values are off by a mean 32%, 49% and 31%, or with signs −27%, −49% and −2.7% (mark 20%). That misses.", "1/ε between undoped oxides or their axes, in r²SCAN+rVV10, PBEsol and the LDA: 20 changes are off by 23%, 24% and 26% of their mean size (mark 50%); the sign is right in 20, 20 and 20 of 20 (mark 80%). That passes. Scored again afterwards, with each polar cell's own permittivity: 20 changes are off by 24%, 26% and 26% of their mean size; the sign is right in 20, 19 and 20 of 20.", "Anatase's soft mode under strain, with no measurement on strained rutile, in r²SCAN+rVV10, PBEsol and the LDA: 3 changes are off by 113%, 121% and 62% of their mean size (mark 50%); the sign is right in 3, 3 and 3 of 3 (mark 100%). That misses.", "SrTiO₃'s permittivity between ±1 MV/cm at room temperature, from a fit that is probably extrapolated, and which of two directions in rutile a field lowers more, in r²SCAN+rVV10, PBEsol and the LDA: 1 value is off by 39%, 54% and 17%, or with signs 39%, 54% and 17% (mark 30%); the sign is right in 1, 1 and 1 of 1 (mark 100%). That misses.", "Undoped oxides' soft modes at room temperature, in r²SCAN+rVV10, PBEsol and the LDA: 11 values are off by a mean 17%, 27% and 15%, or with signs −14%, −27% and −9% (mark 15%). That misses.", "Lattice constants from rutile to RuO₂, IrO₂ and SnO₂, in r²SCAN+rVV10, PBEsol and the LDA: 6 changes are off by 10%, 17% and 16% of their mean size (mark 20%); the sign is right in 6, 6 and 6 of 6 (mark 100%). That passes.", "Undoped oxides' lattice constants at room temperature, in r²SCAN+rVV10, PBEsol and the LDA: 12 values are off by a mean 0.2%, 0.3% and 1.2%, or with signs −0.2%, −0.3% and −1.2% (mark 0.5%). That passes.", "Undoped oxides' optical permittivity, which for the first method is PBEsol's on its structure, in r²SCAN+rVV10, PBEsol and the LDA: 7 values are off by a mean 15%, 16% and 15%, or with signs 15%, 16% and 15% (mark 10%). That misses.", "Undoped oxides' gaps, mostly optical ones, in HSE06, the dielectric-dependent hybrid, r²SCAN+rVV10, PBEsol and the LDA: 18 values are off by a mean 8%, 6%, 29%, 42% and 40%, or with signs −2.6%, 3.0%, −29%, −42% and −40% (mark 10%); 11 changes are off by 38%, 20%, 38%, 48% and 43% of their mean size (mark 50%); the sign is right in 10, 11, 10, 9 and 10 of 11 (mark 80%). That passes.", "Undoped rutile TiO₂ is much too soft here. Its permittivity in r²SCAN+rVV10 is about 270 along a and 440 along c, against a measured 90 and 167 at room temperature, and 115 and 251 at 4 K (Samara and Peercy). So it probably turns polar too readily with strain or dopants. In PBEsol even the stress-free crystal distorts, by its vibration at (½, ½, ¼), which the real one doesn't.", "A ferroelectric cell's permittivity is that of one frozen domain. So a dopant or strain that makes it more polar can lower it here, and yet raise it at room temperature, by bringing the Curie point nearer. No such permittivity has a check against measurements.", "A finer k-mesh moved a soft mode's force constant by up to 0.1 eV/Å² in rutile, anatase and SrTiO₃, which is about 3% of a permittivity of 100, and 30% of one of 1,000. Equivalent axes can differ by as much. Four cases were repeated whole on finer meshes, which moved their gaps by under 1%.", "In the first 63 repeats in Quantum ESPRESSO, with other potentials, PBEsol's 1/ε differed by a median 3%. Soft crystals differed more: KTaO₃'s permittivity was about 330 here and 2,500 there, and BaO's 109 and 75.", "The learned potential slightly favours polar forms. Of the first 135 cells that were searched again from another seed, two ended lower, by 1 and 4 meV per formula unit. "], "doubts": ["Some of these results are doubtful; see the notes after them."], "optical_permittivity_along_a_b_c": {"LDA": [7.55, 7.55, 8.88]}, "normal to the film": {"permittivity_between_fields_of_±1_MV_per_cm": {"r²SCAN+rVV10": 229, "LDA": 196}, "polarisation_gained_in_each_field_uC_per_cm2": {"r²SCAN+rVV10": [20.18, 20.18], "LDA": [17.25, 17.25]}, "energy_stored_in_each_field_J_per_cm3": {"r²SCAN+rVV10": [7.78, 7.78], "LDA": [7.36, 7.36]}}, "its_share_of_the_ions'_permittivity": {"r²SCAN+rVV10": [0.58, 0.58, 0.39], "LDA": [0.57, 0.57, 0.24]}, "gap_eV": {"r²SCAN+rVV10": 2.19, "LDA": 1.82, "HSE06": 3.39, "dielectric-dependent hybrid": 2.98}, "dielectric-dependent_hybrid's_share_of_exact_exchange": 0.126, "space_group": {"r²SCAN+rVV10": "Ima2, barely polar", "PBEsol": "Ima2, barely polar", "LDA": "Cmmm"}, "a_b_c_A": {"r²SCAN+rVV10": [4.561, 4.561, 2.984], "LDA": [4.527, 4.527, 2.955]}, "angles_deg": {"r²SCAN+rVV10": [90.0, 90.0, 89.9], "LDA": [90.0, 90.0, 89.8]}, "volume_per_formula_unit_A3": {"r²SCAN+rVV10": 31.05, "LDA": 30.27}, "polarisation_of_the_ions'_shifts_by_formal_charges_uC_per_cm2": {"r²SCAN+rVV10": 0.0, "LDA": 0.0}, "as_a_film": {"normal_along_a_b_c": [0.71, 0.71, 0.0], "electrode's_a_c_A": {"r²SCAN+rVV10": [4.472, 3.085], "LDA": [4.428, 3.061]}, "strain_of_a_c_that_sets_the_plane_percent": {"r²SCAN+rVV10": [-0.61, 1.14], "LDA": [-0.68, 1.21]}, "energy_over_the_stress-free_cell_meV_per_formula_unit": {"r²SCAN+rVV10": 5.4, "LDA": 5.8}}, "what_explains_them_in_r²SCAN+rVV10": {"by_element": {"Ti": {"shortest_bond_A": 1.943, "coordination": 6.0, "largest_shift_A": 0.02}, "O": {"largest_shift_A": 0.0}}, "framework's_bonds": {"ideal": 48, "lost": 0, "new": 0}, "valence_edge": {"elements'_shares": {"O": 0.98}}, "conduction_edge": {"elements'_shares": {"Ti": 0.97}}}, "wholly_in_r²SCAN+rVV10": {"method": "The same structure and force constants, with r²SCAN+rVV10's own optical permittivity and Born charges, from finite fields on a k-mesh of their own. In tests in PBEsol, such meshes made the optical permittivity 2 to 3% too low.", "optical_permittivity_along_a_b_c": [6.43, 6.43, 7.65]}, "r²SCAN+rVV10_structure": {"cell_A": [[4.567, 4.567, 0.0], [4.556, -4.556, 0.0], [-4.561, -0.006, -5.969]], "fractional_positions": {"Ti": "0.3758 0.8750 0.7500; 0.1221 0.6250 0.2500; 0.8742 0.3750 0.7500; 0.2514 0.2500 0.5000; 0.6279 0.1250 0.2500; 0.0025 0.0000 0.0000; 0.7486 0.7500 0.5000; 0.4975 0.5000 0.0000", "O": "0.3750 0.1795 0.7500; 0.3750 0.5705 0.7500; 0.0544 0.7500 0.5001; 0.4454 0.7500 0.5000; 0.1250 0.3205 0.2500; 0.1250 0.9295 0.2500; 0.1954 0.5000 0.0000; 0.8750 0.0705 0.7500; 0.8750 0.6795 0.7500; 0.5545 0.2500 0.5000; 0.9457 0.2500 0.5001; 0.6250 0.4295 0.2500; 0.3046 0.0000 0.0000; 0.6957 0.0000 0.0000; 0.6250 0.8205 0.2500; 0.8043 0.5000 0.0000"}}, "notes_on_the_results": {"doubts": ["In r²SCAN+rVV10 and PBEsol a vibration is so flat that the space group, and the directions of any tilts or polarisation, aren't settled."]}, "run_times": ["a search with the learned potential PET-MAD, 3 runs (12 to 24 atoms): 54 to 69 s each on 16 vCPUs (AMD EPYC).", "PBEsol relaxation in VASP, 8 runs (12 to 24 atoms): 207 to 1,114 s each on 16 vCPUs (AMD EPYC, Intel Xeon).", "PBEsol forces on displaced atoms in VASP, 14 runs (24 atoms): 512 to 1,145 s each on 16 vCPUs (AMD EPYC, Intel Xeon).", "r²SCAN+rVV10 relaxation in VASP, 5 runs (12 to 24 atoms): 939 to 1,550 s each on 16 vCPUs (AMD EPYC).", "PBEsol permittivity and Born charges by perturbation theory in VASP, 3 runs (24 atoms): 962 to 1,226 s each on 16 vCPUs (AMD EPYC, Intel Xeon).", "r²SCAN+rVV10 forces on displaced atoms in VASP, 8 runs (24 atoms): 373 to 819 s each on 16 vCPUs (AMD EPYC, Intel Xeon).", "r²SCAN+rVV10 relaxation under constant forces in VASP, 3 runs (24 atoms): 1,374 to 1,712 s each on 16 vCPUs (AMD EPYC).", "r²SCAN+rVV10 levels on a fine mesh in VASP (24 atoms): 410 s on 16 vCPUs (Intel Xeon).", "PBEsol relaxation under constant forces in VASP (24 atoms): 861 s on 16 vCPUs (AMD EPYC).", "PBEsol levels on a fine mesh in VASP, 3 runs (24 atoms): 200 to 295 s each on 16 vCPUs (AMD EPYC).", "LDA relaxation in VASP, 3 runs (12 to 24 atoms): 728 to 1,297 s each on 16 vCPUs (AMD EPYC, Intel Xeon).", "LDA forces on displaced atoms in VASP, 2 runs (24 atoms): 286 to 768 s each on 16 vCPUs (AMD EPYC, Intel Xeon).", "LDA permittivity and Born charges by perturbation theory in VASP (24 atoms): 892 s on 16 vCPUs (AMD EPYC).", "LDA relaxation under constant forces in VASP (24 atoms): 310 s on 16 vCPUs (Intel Xeon).", "LDA levels on a fine mesh in VASP (24 atoms): 205 s on 16 vCPUs (AMD EPYC).", "HSE06 single point in VASP, 2 runs (24 atoms): 667 to 761 s each on 32 vCPUs (AMD EPYC).", "dielectric-dependent hybrid single point in VASP (24 atoms): 495 s on 32 vCPUs (AMD EPYC).", "r²SCAN+rVV10 permittivity and Born charges in finite fields in VASP (24 atoms): 901 s on 32 vCPUs (Intel Xeon)."]}